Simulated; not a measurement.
{"formula": "Tl", "space_group": "Im-3m", "property": "phonon-limited electrical resistivity", "method": {"name": "An attempt at harmonic phonons and their coupling to the electrons by linear response in r²SCAN, without spin–orbit coupling", "program": "dft", "known_error": "In our tests, several metals that have been made had an imaginary phonon in PBEsol, and of the 48 that didn't, three had one in r²SCAN."}, "values": {"resistivity_300K_microohm_cm": null}, "structure": {"cell": {"a": 3.919}, "sites": [["Tl", "2a", 0, 0, 0]], "relaxed_in": "r²SCAN", "starting_structure": "a calculated one from the Materials Project"}, "ground_state": {"method": "r²SCAN", "program": "dft", "energy_above_hull_meV_per_atom": 5, "magnetic_order": "none"}, "notes_on_the_results": {"notes": ["No value is given. In r²SCAN it has an imaginary harmonic phonon, of 1.1i meV at q = (0.5, 0.5, 0) in the reciprocal axes of the cell that is given, which is small enough to be an error of the meshes or the functional. In that phonon, Tl has 100% of the atoms' mean square displacement. Of the mean square motion between Tl and its nearest neighbours (Tl), nearly all is across the bonds. There were 2 runs, in which the phonons' mesh, the k-points and the Fermi surface's mesh stood for supercells of the following widths. At 14, 41 and 115 Å, a calculated phonon was imaginary, at 1.2i meV. At 14, 54 and 115 Å, a calculated phonon was imaginary, at 1.1i meV. Spin–orbit coupling is left out, which may matter with Tl.", "The remaining notes are on the crystal's structure and ground state.", "r²SCAN puts another form of this element lower, and its energy above the hull is measured from that."]}, "run_times": {"this_property": ["r²SCAN single point (1 atom, 7×7×7 k-mesh): 3 s on 4 vCPUs (Intel Xeon).", "r²SCAN relaxation, 2 runs (1 atom, 2 steps): 3 s (15×15×15 k-mesh) and 4 s (20×20×20 k-mesh) on 4 vCPUs (AMD EPYC).", "r²SCAN DFPT electron–phonon coupling with its ground state, Boltzmann resistivity and Eliashberg equations, completed despite an imaginary phonon, 2 runs (1 atom, 4×4×4 q-mesh, 34×34×34 fine k- and q-mesh): 67 s (12×12×12 k-mesh) and 76 s (16×16×16 k-mesh) on 16 vCPUs (Intel Xeon).", "Together these used 39 vCPU-minutes."]}}